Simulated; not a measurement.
{"formula": "SrRhBi2", "space_group": "Immm", "property": "electric field gradients and quadrupole couplings", "method": {"name": "r²SCAN+rVV10", "program": "dft", "known_error": "In our tests on 74 crystals, 83 quadrupole couplings of various elements lay typically 10% from the measured ones, and within 25% four times in five, though small ones can be far off."}, "notes": ["The gradients are for atoms at rest. Vzz is the tensor's principal value of largest size. A coupling is the size of eQVzz/h, for the isotope's tabulated quadrupole moment Q (Stone, IAEA, INDC(NDS)-0833, 2021, and for Bi arXiv:2503.19488). A site's number counts its element's sites in the structure's order. The gradients are calculated with harder PAW data than usual, which can change the gradients at elements other than Bi by about a tenth.", "Spin–orbit coupling is left out, which can move the gradients at and beside Bi. In our tests it moved some heavy elements' by next to nothing, and Bi's in Bi₂Se₃ by over half."], "caution": "Some of these results are doubtful; see the notes after them.", "structure": {"cell": {"a": 4.864, "b": 9.802, "c": 18.176}, "sites": [["Sr", "4g", 0, 0.2405, 0], ["Sr", "4i", 0, 0, 0.2062], ["Rh", "8l", 0, 0.2483, 0.3482], ["Bi", "4i", 0, 0, 0.4165], ["Bi", "4j", 0.5, 0, 0.0834], ["Bi", "8l", 0, 0.3363, 0.1991]], "relaxed_in": "r²SCAN+rVV10", "starting_structure": "a calculated one from the Alexandria database"}, "values": {"sites": {"Sr1": {"Vzz_1e21_V_per_m2": 2.53, "asymmetry": 0.47, "isotope": "87Sr", "quadrupole_coupling_size_MHz": 18.7, "highest_NQR_line_MHz": 3.06}, "Sr2": {"Vzz_1e21_V_per_m2": -1.61, "asymmetry": 0.43, "isotope": "87Sr", "quadrupole_coupling_size_MHz": 11.9, "highest_NQR_line_MHz": 1.95}, "Rh": {"Vzz_1e21_V_per_m2": -3.8, "asymmetry": 0.57}, "Bi1": {"Vzz_1e21_V_per_m2": -41.4, "asymmetry": 0.79, "Vzz_axis": "along b", "isotope": "209Bi", "quadrupole_coupling_size_MHz": 422, "highest_NQR_line_MHz": 66.6}, "Bi2": {"Vzz_1e21_V_per_m2": 56.5, "asymmetry": 0.23, "Vzz_axis": "along c (towards a neighbouring Bi)", "isotope": "209Bi", "quadrupole_coupling_size_MHz": 577, "highest_NQR_line_MHz": 95.7}, "Bi3": {"Vzz_1e21_V_per_m2": 38.7, "asymmetry": 0.09, "Vzz_axis": "at 86° to its shortest bond (to Rh)", "isotope": "209Bi", "quadrupole_coupling_size_MHz": 395, "highest_NQR_line_MHz": 65.8}}}, "ground_state": {"method": "r²SCAN+rVV10", "program": "dft", "energy_above_hull_meV_per_atom": 36, "magnetic_order": "none"}, "notes_on_the_results": {"notes": ["By Löwdin's projections, Bi1's p orbital along the axis of Vzz holds 1.20 electrons, and the two across it 1.06 each on average; Bi2's p orbital along the axis of Vzz holds 0.97 electrons, and the two across it 1.27 each on average; Bi3's p orbital along the axis of Vzz holds 0.98 electrons, and the two across it 1.12 each on average. These counts move charge from anions to cations, so they compare only between sites with like neighbours, and to about 0.03 electron. In our tests such counts followed large changes of a gradient, but not always those of about 10%.", "At Sr1, Sr2 and Rh, a coarser mesh of k-points may change the gradient by up to a quarter, or by 0.04 × 10²¹ V/m² where it is small."]}, "run_times": {"this_property": ["r²SCAN+rVV10 single point with electric field gradients, 2 runs (16 atoms, 800 eV cutoff): 78 s (225 k-points) and 2.8 min (540 k-points) on 16 vCPUs (Intel Xeon).", "r²SCAN+rVV10 single point (16 atoms, 225 k-points): 14 s on 16 vCPUs (AMD EPYC).", "Together these used 69 vCPU-minutes."]}}